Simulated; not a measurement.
{"formula": "GaAl7O12", "space_group": "R-3", "property": "point defect", "of": {"defect": "Si on Ga's site"}, "method": {"name": "HSE06 supercell at one k-point, with the atoms relaxed from where r²SCAN left them after a search in PBEsol, and corrected for its size, with r²SCAN's changes of energy in a larger supercell of 160 atoms", "program": "VASP 6.6.1, with our DFT code for the band gap and the permittivities, and pydefect 0.10.1 for the correction", "known_error": "Twenty donors' levels were 0.13 eV from measured ones on average, but the eight deeper than 0.1 eV were 0.3 off and the worst 1.2; those tests had no larger supercell and no relaxation in the hybrid."}, "notes": ["Charges from +1 to −1 were calculated, in a supercell of 80 atoms whose images lie 9.6 Å apart. There, at one mean-value k-point, away from Γ, VASP relaxed twelve defect structures with PBEsol, and then, with r²SCAN, the best at each charge that the defect held. A relaxation stops, often at its first step in the second functional, once it is predicted to gain under 4 meV more in the first or 8 meV in the second, and that gain is counted. One that runs out of steps may have up to 50 meV left. The size correction (after Kumagai and Oba) uses a static permittivity of 9.6 to 12.0 by axis.", "Only the nearest neighbours are listed, so longer bonds may be left out.", "The remaining notes are on the crystal's structure and ground state.", "The gap in r²SCAN is typically 20 to 30% too narrow, by our tests."], "caution": "Some of these results are doubtful; see the notes after them.", "structure": {"cell": {"a": 9.575, "c": 13.056}, "sites": [["Ga", "6c", 0, 0, 0.1435], ["Al", "6c", 0, 0, 0.3511], ["Al", "18f", 0.0017, 0.5011, 0.1475], ["Al", "18f", 0.0024, 0.5004, 0.3514], ["O", "18f", 0.0005, 0.347, 0.7513], ["O", "18f", 0.0025, 0.1565, 0.2523], ["O", "18f", 0.0138, 0.179, 0.5833], ["O", "18f", 0.0139, 0.8276, 0.0815]], "relaxed_in": "r²SCAN", "starting_structure": "an ordered model of a disordered alloy, made by putting other elements into a structure from the Materials Project or the Crystallography Open Database and relaxing it with the learned potential PET-OMat"}, "values": {"host_band_gap_eV": 7.45, "stable_charges": [1, -1], "transition_levels": [{"charges": "+1/-1", "above_valence_band_eV": 6.54, "below_conduction_band_eV": 0.91}]}, "ground_state": {"method": "r²SCAN", "program": "our DFT code", "energy_above_hull_meV_per_atom": 8, "magnetic_order": "none"}, "notes_on_the_results": {"notes": ["VASP then relaxed the perfect cell and four of the defect's structures in HSE06, on the same lattice. The perfect cell's atoms moved by up to 0.01 Å, which gained 0.01 eV, and the defect's structures were given the same moves beforehand. The valence-band top is the perfect cell's highest level, moved by r²SCAN's step from its k-point to the true top. The gap of 7.45 eV is HSE06's by our DFT code on r²SCAN's structure, plus the 0.05 eV by which relaxing widened it at the cell's k-point.", "With r²SCAN, VASP also relaxed the states that are stable or nearly so in a larger supercell, of 160 atoms whose images lie 11.9 Å apart, and corrected them likewise. That changed their energies by −0.03 eV at +1, −0.04 eV at 0 and −0.09 eV at −1. HSE06 wasn't run in that cell, and its energies at those charges are given the same changes.", "As the Fermi level rises through the gap, the defect's charge goes from +1 to −1. (+1/−1) lies 6.54 eV above the valence-band top and 0.91 eV below the conduction-band bottom. It takes more than one electron at once (negative U), and there the charge 0 lies 0.73 eV higher.", "Counting from the valence-band top, the study from r²SCAN's energies, in HSE06's gap of 7.40 eV on r²SCAN's structure, has (+1/0) at 6.50 eV; (0/−1) unsettled at 6.70 eV. That study's energy at a charge of 0 isn't plain r²SCAN's, whose self-interaction tends to spread a carrier. The trapped electron's energy is taken from its orbital, as calculated in the same structure without that carrier. Not all of that study's levels are settled.", "At a charge of +1, it has 6 O at 1.77 to 1.88 Å, where Ga had 6 O at 1.89 to 2.05 Å. At a charge of −1, it has 3 O at 1.69 Å, where Ga had 6 O at 1.89 to 2.05 Å (of which 3 O are now 3.21 Å away), and lies 1.3 Å off the site.", "The defect's own relaxation in HSE06 gained 0.01 eV at +1, 0.01 eV at 0 and 0.02 eV at −1. With self-interaction taken out, the study in r²SCAN traps an electron 0.90 eV from the conduction-band bottom, at a charge of 0. Methods can differ by half an eV or more on such a carrier, even on one structure.", "HSE06 often makes so wide a gap too narrow, by a few tenths of an eV or, in the widest, by over 2 eV, so levels may lie further from one edge or both than is given, and one just inside the true gap may be missed."]}, "run_times": {"this_property": ["Our DFT code, r²SCAN single point (40 atoms, 32 k-points): 21 s on 4 vCPUs (AMD EPYC 7R32).", "Our DFT code, HSE06 single point with band energies (40 atoms, 3×3×3 k-mesh, bands at 4 k-points): 71 s on 16 vCPUs (AMD EPYC 9R45).", "Our DFT code, r²SCAN single point with band energies (40 atoms, 54 k-points, bands at 4 k-points): 31 s on 4 vCPUs (AMD EPYC 7R43).", "Our DFT code, r²SCAN DFPT Γ-point phonons, permittivity and Born charges with their ground state (40 atoms, 32 k-points, further k-points of its own for the field's response): 69 s on 16 vCPUs (AMD EPYC).", "pydefect, finite-size charge corrections, 20 runs: 2 to 3 s each on 4 vCPUs, summing to 43 s.", "Its runs, timed or not, include those on the perfect crystal, and the semilocal search for the defect's structures."]}}